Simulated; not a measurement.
{"formula": "CaYAg6", "space_group": "C2/m", "property": "Bader charges", "method": {"name": "r²SCAN, with Bader's analysis of the density", "program": "our DFT code", "known_error": "In our tests on over 100 crystals, our DFT code's and VASP's mean charges of an element differed by 0.01 e in the median, and by about 0.3 e at most, in perchlorates, where our DFT code's match a calculation with all the electrons."}, "notes": ["Sites are numbered by element in the order of the structure's list, and are given only where an element's atoms differ by 0.05 e or more.", "A Bader charge is not an oxidation state: in a salt it's usually smaller, and in an alloy it also counts how the atoms share the space.", "Our own script averages the atoms' charges, and gives any maximum of the density on a bond between two like atoms of a non-metal or metalloid to those atoms.", "Electrons between the atoms, as in an electride, count as an atom's unless the density has a maximum there."], "values": {"mean_charges_e": {"Ca": 1.38, "Y": 1.7, "Ag": -0.51}, "charges_of_unlike_sites_e": {"Ag1": -0.51, "Ag2": -0.56, "Ag3": -0.47}, "mean_basin_volumes_Å3": {"Ca": 12.9, "Y": 15.2, "Ag": 22.3}}, "structure": {"cell": {"a": 9.396, "b": 4.407, "c": 8.863, "beta": 118.2}, "sites": [["Ca", "2a", 0, 0, 0], ["Y", "2c", 0, 0, 0.5], ["Ag", "4i", 0.2479, 0, 0.8738], ["Ag", "4i", 0.2507, 0, 0.3758], ["Ag", "4i", 0.4994, 0, 0.2522]], "relaxed_in": "r²SCAN", "starting_structure": "a calculated one from the Alexandria database"}, "ground_state": {"method": "r²SCAN", "program": "our DFT code", "energy_above_hull_meV_per_atom": 62, "magnetic_order": "none"}, "run_times": {"this_property": ["Our DFT code, r²SCAN single point with Bader charges (8 atoms, 648 k-points): 15 s on 16 vCPUs (AMD EPYC)."]}}